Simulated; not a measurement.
{"series": "Ions by the loss of X from YX, in the gas", "what_changes": "the ligand X", "about": "These values are gathered from the members' own records, and the series may have further members that aren't given here. A pair of members is compared in the methods that have both. The methods disagree on it if two put it in opposite orders, each by more than any stated margin, and it's otherwise too close to tell if one is within that margin. Signs are counted likewise. A percentage is null where the mean size is within the margin. Agreement between methods doesn't show that they're right.", "quantities": [{"quantity": "the threshold at 0 K of dissociative attachment, with the electron on what is lost, in eV", "methods_and_checks": ["A threshold is the least energy that an electron has to bring for the parts at rest, with no barrier or resonance calculated, and a negative one means that the step gives out energy. Single points in PySCF, in a triple-zeta basis with diffuse functions (quadruple zeta for CCSD(T)), on ωB97X-D3(BJ) structures, with a shared spin–orbit shift and, unless the value is vertical, zero-point energy. A member may never have been made. Each ion has the lowest form that any start reached. Other isomers weren't searched for, and may lie lower. Thresholds of attachment aren't checked against measurements."], "members": [{"member": "e⁻ + YCp → Y + Cp⁻ (X = Cp)", "note": "The methods disagree on the spin of YCp: the triplet is lower in r²SCAN-D4, by up to 0.21 eV. The relaxed YCp is taken as the singlet in every method. One determinant may give only part of the spin–orbit lowering of the free Y, so thresholds that produce it may be too high.", "ωB97M-V": 2.27, "PBE0-D3(BJ)": 2.23, "r²SCAN-D4": 2.0, "B2GP-PLYP-D3(BJ)": 2.39, "CCSD(T)": 2.45}, {"member": "e⁻ + Y(MeCp) → Y + MeCp⁻ (X = MeCp, methylcyclopentadienyl)", "note": "The methods disagree on the spin of Y(MeCp): the triplet is lower in r²SCAN-D4, by up to 0.20 eV. The relaxed Y(MeCp) is taken as the singlet in every method. One determinant may give only part of the spin–orbit lowering of the free Y, so thresholds that produce it may be too high.", "ωB97M-V": 2.37, "PBE0-D3(BJ)": 2.34, "r²SCAN-D4": 2.1, "B2GP-PLYP-D3(BJ)": 2.5, "CCSD(T)": 2.55}, {"member": "e⁻ + Y(EtCp) → Y + EtCp⁻ (X = EtCp, ethylcyclopentadienyl)", "note": "The methods disagree on the spin of Y(EtCp): the triplet is lower in r²SCAN-D4, by up to 0.20 eV. The relaxed Y(EtCp) is taken as the singlet in every method. One determinant may give only part of the spin–orbit lowering of the free Y, so thresholds that produce it may be too high.", "ωB97M-V": 2.33, "PBE0-D3(BJ)": 2.29, "r²SCAN-D4": 2.05, "B2GP-PLYP-D3(BJ)": 2.45, "CCSD(T)": 2.51}, {"member": "e⁻ + YH → Y + H⁻ (X = H)", "note": "One determinant may give only part of the spin–orbit lowering of the free Y, so thresholds that produce it may be too high.", "ωB97M-V": 2.03, "PBE0-D3(BJ)": 2.05, "r²SCAN-D4": 1.82, "B2GP-PLYP-D3(BJ)": 2.23, "CCSD(T)": 2.13}, {"member": "e⁻ + YMe → Y + CH3⁻ (X = Me)", "note": "One determinant may give only part of the spin–orbit lowering of the free Y, so thresholds that produce it may be too high.", "ωB97M-V": 2.78, "PBE0-D3(BJ)": 2.83, "r²SCAN-D4": 2.61, "B2GP-PLYP-D3(BJ)": 2.9, "CCSD(T)": 2.82}, {"member": "e⁻ + YF → Y + F⁻ (X = F)", "note": "One determinant may give only part of the spin–orbit lowering of the free Y, so thresholds that produce it may be too high.", "ωB97M-V": 3.53, "PBE0-D3(BJ)": 3.47, "r²SCAN-D4": 3.34, "B2GP-PLYP-D3(BJ)": 3.57, "CCSD(T)": 3.66}, {"member": "e⁻ + YCl → Y + Cl⁻ (X = Cl)", "note": "One determinant may give only part of the spin–orbit lowering of the free Y, so thresholds that produce it may be too high.", "ωB97M-V": 1.63, "PBE0-D3(BJ)": 1.6, "r²SCAN-D4": 1.41, "B2GP-PLYP-D3(BJ)": 1.79, "CCSD(T)": 1.77}, {"member": "e⁻ + YBr → Y + Br⁻ (X = Br)", "note": "One determinant may give only part of the spin–orbit lowering of the free Y, so thresholds that produce it may be too high.", "ωB97M-V": 1.21, "PBE0-D3(BJ)": 1.19, "r²SCAN-D4": 0.99, "B2GP-PLYP-D3(BJ)": 1.43, "CCSD(T)": 1.32}, {"member": "e⁻ + YI → Y + I⁻ (X = I)", "note": "One determinant may give only part of the spin–orbit lowering of the free Y, so thresholds that produce it may be too high.", "ωB97M-V": 0.62, "PBE0-D3(BJ)": 0.63, "r²SCAN-D4": 0.41, "B2GP-PLYP-D3(BJ)": 0.95, "CCSD(T)": 0.73}, {"member": "e⁻ + Y(NH2) → Y + NH2⁻ (X = NH2, amido)", "note": "One determinant may give only part of the spin–orbit lowering of the free Y, so thresholds that produce it may be too high.", "ωB97M-V": 3.57, "PBE0-D3(BJ)": 3.6, "r²SCAN-D4": 3.38, "B2GP-PLYP-D3(BJ)": 3.67, "CCSD(T)": 3.64}, {"member": "e⁻ + Y(OH) → Y + OH⁻ (X = OH, hydroxo)", "note": "One determinant may give only part of the spin–orbit lowering of the free Y, so thresholds that produce it may be too high.", "ωB97M-V": 3.87, "PBE0-D3(BJ)": 3.85, "r²SCAN-D4": 3.67, "B2GP-PLYP-D3(BJ)": 3.94, "CCSD(T)": 3.96}, {"member": "e⁻ + Y(OMe) → Y + OCH3⁻ (X = OMe, methoxo)", "note": "One determinant may give only part of the spin–orbit lowering of the free Y, so thresholds that produce it may be too high.", "ωB97M-V": 3.6, "PBE0-D3(BJ)": 3.56, "r²SCAN-D4": 3.36, "B2GP-PLYP-D3(BJ)": 3.77, "CCSD(T)": 3.77}, {"member": "e⁻ + Y(SH) → Y + SH⁻ (X = SH, sulfanyl)", "note": "One determinant may give only part of the spin–orbit lowering of the free Y, so thresholds that produce it may be too high.", "ωB97M-V": 1.58, "PBE0-D3(BJ)": 1.61, "r²SCAN-D4": 1.41, "B2GP-PLYP-D3(BJ)": 1.79, "CCSD(T)": 1.69}, {"member": "e⁻ + Y(iPr-fmd) → Y + iPr-fmd⁻ (X = iPr-fmd, N,N'-diisopropylformamidinato)", "note": "One determinant may give only part of the spin–orbit lowering of the free Y, so thresholds that produce it may be too high.", "ωB97M-V": 2.61, "PBE0-D3(BJ)": 2.63, "r²SCAN-D4": 2.45, "B2GP-PLYP-D3(BJ)": 2.78}], "agreement": {"margin": 0.05, "all methods": {"on_each_member's_sign": {"agree": 14, "disagree": 0}, "on_each_pair's_order": {"agree": 85, "disagree": 0, "too_close_to_tell": 6}}, "PBE0-D3(BJ) against ωB97M-V": {"on_each_member's_sign": {"agree": 14, "disagree": 0}, "on_each_pair's_order": {"agree": 87, "disagree": 0, "too_close_to_tell": 4}, "mean_difference": -0.00857, "mean_absolute_difference_as_percent_of_the_mean_size": 1.3, "mean_absolute_difference_in_changes_between_members_as_percent_of_their_mean_size": 3.5}, "r²SCAN-D4 against ωB97M-V": {"on_each_member's_sign": {"agree": 14, "disagree": 0}, "on_each_pair's_order": {"agree": 85, "disagree": 0, "too_close_to_tell": 6}, "mean_difference": -0.214, "mean_absolute_difference_as_percent_of_the_mean_size": 8.8, "mean_absolute_difference_in_changes_between_members_as_percent_of_their_mean_size": 3.9}, "B2GP-PLYP-D3(BJ) against ωB97M-V": {"on_each_member's_sign": {"agree": 14, "disagree": 0}, "on_each_pair's_order": {"agree": 87, "disagree": 0, "too_close_to_tell": 4}, "mean_difference": 0.154, "mean_absolute_difference_as_percent_of_the_mean_size": 6.4, "mean_absolute_difference_in_changes_between_members_as_percent_of_their_mean_size": 7.1}, "CCSD(T) against ωB97M-V": {"on_each_member's_sign": {"agree": 13, "disagree": 0}, "on_each_pair's_order": {"agree": 74, "disagree": 0, "too_close_to_tell": 4}, "mean_difference": 0.124, "mean_absolute_difference_as_percent_of_the_mean_size": 5.1, "mean_absolute_difference_in_changes_between_members_as_percent_of_their_mean_size": 4.4}}}, {"quantity": "the threshold at 0 K of dissociative ionisation, in eV", "methods_and_checks": ["A threshold is the least energy that an electron has to bring for the parts at rest, with no barrier or resonance calculated, and a negative one means that the step gives out energy. Single points in PySCF, in a triple-zeta basis with diffuse functions (quadruple zeta for CCSD(T)), on ωB97X-D3(BJ) structures, with a shared spin–orbit shift and, unless the value is vertical, zero-point energy. A member may never have been made. Each ion has the lowest form that any start reached. Other isomers weren't searched for, and may lie lower. The check that follows covers only the members that are marked as within it. On 16 measured thresholds of dissociative ionisation (of halomethanes, three hydrides and three carbonyls), ωB97M-V is off by a mean of 0.25 eV (2.1%), which passes the limit of 3% that was set beforehand, as do its trends."], "members": [{"member": "e⁻ + YCp → Y⁺ + Cp + 2 e⁻ (X = Cp)", "note": "The methods disagree on the spin of YCp: the triplet is lower in r²SCAN-D4, by up to 0.21 eV. The relaxed YCp is taken as the singlet in every method. The methods disagree on the spin of Y⁺: the triplet is lower in PBE0-D3(BJ) and r²SCAN-D4, by up to 0.10 eV. The relaxed Y⁺ is taken as the singlet in every method. Its own record has more doubts.", "ωB97M-V": 10.22, "PBE0-D3(BJ)": 10.22, "r²SCAN-D4": 9.85, "B2GP-PLYP-D3(BJ)": 10.35, "CCSD(T)": 10.37}, {"member": "e⁻ + Y(MeCp) → Y⁺ + MeCp + 2 e⁻ (X = MeCp, methylcyclopentadienyl)", "note": "The methods disagree on the spin of Y(MeCp): the triplet is lower in r²SCAN-D4, by up to 0.20 eV. The relaxed Y(MeCp) is taken as the singlet in every method. The methods disagree on the spin of Y⁺: the triplet is lower in PBE0-D3(BJ) and r²SCAN-D4, by up to 0.10 eV. The relaxed Y⁺ is taken as the singlet in every method. Its own record has more doubts.", "ωB97M-V": 10.14, "PBE0-D3(BJ)": 10.14, "r²SCAN-D4": 9.77, "B2GP-PLYP-D3(BJ)": 10.28, "CCSD(T)": 10.32}, {"member": "e⁻ + Y(EtCp) → Y⁺ + EtCp + 2 e⁻ (X = EtCp, ethylcyclopentadienyl)", "note": "The methods disagree on the spin of Y(EtCp): the triplet is lower in r²SCAN-D4, by up to 0.20 eV. The relaxed Y(EtCp) is taken as the singlet in every method. The methods disagree on the spin of Y⁺: the triplet is lower in PBE0-D3(BJ) and r²SCAN-D4, by up to 0.10 eV. The relaxed Y⁺ is taken as the singlet in every method. Its own record has more doubts.", "ωB97M-V": 10.16, "PBE0-D3(BJ)": 10.15, "r²SCAN-D4": 9.78, "B2GP-PLYP-D3(BJ)": 10.31, "CCSD(T)": 10.35}, {"member": "e⁻ + YH → Y⁺ + H + 2 e⁻ (X = H)", "note": "The methods disagree on the spin of Y⁺: the triplet is lower in PBE0-D3(BJ) and r²SCAN-D4, by up to 0.10 eV. The relaxed Y⁺ is taken as the singlet in every method. In ωB97M-V, Y⁺ is a mixture of spins (⟨S²⟩ is 0.51, against 0.00 for a pure singlet), and no energy is corrected for that.", "ωB97M-V": 8.97, "PBE0-D3(BJ)": 8.88, "r²SCAN-D4": 8.66, "B2GP-PLYP-D3(BJ)": 8.86, "CCSD(T)": 8.96}, {"member": "e⁻ + YMe → Y⁺ + CH3 + 2 e⁻ (X = Me)", "note": "The methods disagree on the spin of Y⁺: the triplet is lower in PBE0-D3(BJ) and r²SCAN-D4, by up to 0.10 eV. The relaxed Y⁺ is taken as the singlet in every method. In ωB97M-V, Y⁺ is a mixture of spins (⟨S²⟩ is 0.51, against 0.00 for a pure singlet), and no energy is corrected for that.", "ωB97M-V": 9.0, "PBE0-D3(BJ)": 9.01, "r²SCAN-D4": 8.64, "B2GP-PLYP-D3(BJ)": 8.97, "CCSD(T)": 8.99}, {"member": "e⁻ + YF → Y⁺ + F + 2 e⁻ (X = F)", "note": "The methods disagree on the spin of Y⁺: the triplet is lower in PBE0-D3(BJ) and r²SCAN-D4, by up to 0.10 eV. The relaxed Y⁺ is taken as the singlet in every method. In ωB97M-V, Y⁺ is a mixture of spins (⟨S²⟩ is 0.51, against 0.00 for a pure singlet), and no energy is corrected for that.", "ωB97M-V": 13.03, "PBE0-D3(BJ)": 12.94, "r²SCAN-D4": 12.79, "B2GP-PLYP-D3(BJ)": 13.05, "CCSD(T)": 13.11}, {"member": "e⁻ + YCl → Y⁺ + Cl + 2 e⁻ (X = Cl)", "note": "The methods disagree on the spin of Y⁺: the triplet is lower in PBE0-D3(BJ) and r²SCAN-D4, by up to 0.10 eV. The relaxed Y⁺ is taken as the singlet in every method. In ωB97M-V, Y⁺ is a mixture of spins (⟨S²⟩ is 0.51, against 0.00 for a pure singlet), and no energy is corrected for that.", "ωB97M-V": 11.39, "PBE0-D3(BJ)": 11.37, "r²SCAN-D4": 11.15, "B2GP-PLYP-D3(BJ)": 11.42, "CCSD(T)": 11.41}, {"member": "e⁻ + YBr → Y⁺ + Br + 2 e⁻ (X = Br)", "note": "The methods disagree on the spin of Y⁺: the triplet is lower in PBE0-D3(BJ) and r²SCAN-D4, by up to 0.10 eV. The relaxed Y⁺ is taken as the singlet in every method. The spin–orbit shift, which is only rough for a transition metal's ions, is 0.16 eV for this value. Its own record has more doubts.", "ωB97M-V": 10.61, "PBE0-D3(BJ)": 10.7, "r²SCAN-D4": 10.48, "B2GP-PLYP-D3(BJ)": 10.78, "CCSD(T)": 10.7}, {"member": "e⁻ + YI → Y⁺ + I + 2 e⁻ (X = I)", "note": "The methods disagree on the spin of Y⁺: the triplet is lower in PBE0-D3(BJ) and r²SCAN-D4, by up to 0.10 eV. The relaxed Y⁺ is taken as the singlet in every method. The spin–orbit shift, which is only rough for a transition metal's ions, is 0.30 eV for this value. Its own record has more doubts.", "ωB97M-V": 9.72, "PBE0-D3(BJ)": 9.85, "r²SCAN-D4": 9.57, "B2GP-PLYP-D3(BJ)": 9.99, "CCSD(T)": 9.78}, {"member": "e⁻ + Y(NH2) → Y⁺ + NH2 + 2 e⁻ (X = NH2, amido)", "note": "The methods disagree on the spin of Y⁺: the triplet is lower in PBE0-D3(BJ) and r²SCAN-D4, by up to 0.10 eV. The relaxed Y⁺ is taken as the singlet in every method. In ωB97M-V, Y⁺ is a mixture of spins (⟨S²⟩ is 0.51, against 0.00 for a pure singlet), and no energy is corrected for that.", "ωB97M-V": 10.41, "PBE0-D3(BJ)": 10.39, "r²SCAN-D4": 10.08, "B2GP-PLYP-D3(BJ)": 10.44, "CCSD(T)": 10.47}, {"member": "e⁻ + Y(OH) → Y⁺ + OH + 2 e⁻ (X = OH, hydroxo)", "note": "The methods disagree on the spin of Y⁺: the triplet is lower in PBE0-D3(BJ) and r²SCAN-D4, by up to 0.10 eV. The relaxed Y⁺ is taken as the singlet in every method. In ωB97M-V, Y⁺ is a mixture of spins (⟨S²⟩ is 0.51, against 0.00 for a pure singlet), and no energy is corrected for that.", "ωB97M-V": 11.75, "PBE0-D3(BJ)": 11.68, "r²SCAN-D4": 11.44, "B2GP-PLYP-D3(BJ)": 11.8, "CCSD(T)": 11.86}, {"member": "e⁻ + Y(OMe) → Y⁺ + OCH3 + 2 e⁻ (X = OMe, methoxo)", "note": "The methods disagree on the spin of Y⁺: the triplet is lower in PBE0-D3(BJ) and r²SCAN-D4, by up to 0.10 eV. The relaxed Y⁺ is taken as the singlet in every method. In ωB97M-V, Y⁺ is a mixture of spins (⟨S²⟩ is 0.51, against 0.00 for a pure singlet), and no energy is corrected for that.", "ωB97M-V": 11.23, "PBE0-D3(BJ)": 11.18, "r²SCAN-D4": 10.91, "B2GP-PLYP-D3(BJ)": 11.39, "CCSD(T)": 11.43}, {"member": "e⁻ + Y(SH) → Y⁺ + SH + 2 e⁻ (X = SH, sulfanyl)", "note": "The methods disagree on the spin of Y⁺: the triplet is lower in PBE0-D3(BJ) and r²SCAN-D4, by up to 0.10 eV. The relaxed Y⁺ is taken as the singlet in every method. In ωB97M-V, Y⁺ is a mixture of spins (⟨S²⟩ is 0.51, against 0.00 for a pure singlet), and no energy is corrected for that.", "ωB97M-V": 10.02, "PBE0-D3(BJ)": 10.05, "r²SCAN-D4": 9.78, "B2GP-PLYP-D3(BJ)": 10.1, "CCSD(T)": 10.05}, {"member": "e⁻ + Y(iPr-fmd) → Y⁺ + iPr-fmd + 2 e⁻ (X = iPr-fmd, N,N'-diisopropylformamidinato)", "note": "The methods disagree on the spin of Y⁺: the triplet is lower in PBE0-D3(BJ) and r²SCAN-D4, by up to 0.10 eV. The relaxed Y⁺ is taken as the singlet in every method. In ωB97M-V, Y⁺ is a mixture of spins (⟨S²⟩ is 0.51, against 0.00 for a pure singlet), and no energy is corrected for that.", "ωB97M-V": 10.75, "PBE0-D3(BJ)": 10.74, "r²SCAN-D4": 10.48, "B2GP-PLYP-D3(BJ)": 10.97}], "agreement": {"margin": 0.05, "all methods": {"on_each_member's_sign": {"agree": 14, "disagree": 0}, "on_each_pair's_order": {"agree": 83, "disagree": 0, "too_close_to_tell": 8}}, "PBE0-D3(BJ) against ωB97M-V": {"on_each_member's_sign": {"agree": 14, "disagree": 0}, "on_each_pair's_order": {"agree": 88, "disagree": 0, "too_close_to_tell": 3}, "mean_difference": -0.00714, "mean_absolute_difference_as_percent_of_the_mean_size": 0.4, "mean_absolute_difference_in_changes_between_members_as_percent_of_their_mean_size": 5.7}, "r²SCAN-D4 against ωB97M-V": {"on_each_member's_sign": {"agree": 14, "disagree": 0}, "on_each_pair's_order": {"agree": 86, "disagree": 0, "too_close_to_tell": 5}, "mean_difference": -0.287, "mean_absolute_difference_as_percent_of_the_mean_size": 2.7, "mean_absolute_difference_in_changes_between_members_as_percent_of_their_mean_size": 7.5}, "B2GP-PLYP-D3(BJ) against ωB97M-V": {"on_each_member's_sign": {"agree": 14, "disagree": 0}, "on_each_pair's_order": {"agree": 87, "disagree": 0, "too_close_to_tell": 4}, "mean_difference": 0.0936, "mean_absolute_difference_as_percent_of_the_mean_size": 1.1, "mean_absolute_difference_in_changes_between_members_as_percent_of_their_mean_size": 9.8}, "CCSD(T) against ωB97M-V": {"on_each_member's_sign": {"agree": 13, "disagree": 0}, "on_each_pair's_order": {"agree": 73, "disagree": 0, "too_close_to_tell": 5}, "mean_difference": 0.0885, "mean_absolute_difference_as_percent_of_the_mean_size": 0.9, "mean_absolute_difference_in_changes_between_members_as_percent_of_their_mean_size": 6.8}}}]}